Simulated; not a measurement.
{"formula": "B4C", "space_group": "Cm", "property": "relaxed structure and ground state", "method": {"name": "r²SCAN", "program": "VASP 6.6.1", "in_general": "The crystal is relaxed with density functional theory in VASP, a plane-wave PAW code, using r²SCAN, a meta-GGA functional, with spin. DFT starts from a learned potential's guess (PET-MAD or PET-OMat) where that lies near the starting structure, and from the starting structure too where the guess goes far. A few collinear magnetic orders are tried wherever a moment survives, and the relaxation keeps the starting symmetry unless such an order lowers it. All this is at 0 K, for perfectly ordered crystals, without zero-point energy, spin–orbit coupling, a Hubbard U or long-range dispersion forces. VASP gives the energies, forces and stresses, and our own optimiser moves the atoms and the cell, with the stress corrected for the finite cutoff.", "caveats": ["Real boron carbide has mostly B₁₁C icosahedra and C–B–C chains, and is rhombohedral because the C takes different places in different icosahedra. In this ordered monoclinic model it always takes the same."]}, "values": {"volume_Å3_per_atom": 7.21, "density_g_per_cm3": 2.54, "formation_energy_eV_per_atom": -0.126, "cohesive_energy_eV_per_atom": 6.58, "band_gap_eV": 3.24, "least_direct_gap_eV": 3.51, "magnetic_order": "none"}, "structure": {"cell": {"a": 8.751, "b": 5.593, "c": 5.046, "beta": 118.82}, "sites": [["B", "2a", 0, 0, 0], ["B", "2a", 0.1854, 0, 0.6571], ["B", "2a", 0.3837, 0, 0.6315], ["B", "2a", 0.6941, 0, 0.809], ["B", "4b", 0.0249, 0.1625, 0.3241], ["B", "4b", 0.1328, 0.2569, 0.1188], ["B", "4b", 0.2511, 0.2544, 0.5144], ["B", "4b", 0.3569, 0.161, 0.3043], ["C", "2a", 0.1965, 0, 0.9943], ["C", "2a", 0.5731, 0, 0.9235], ["C", "2a", 0.8175, 0, 0.7013]], "relaxed_in": "r²SCAN", "starting_structure": "a calculated one from the Materials Project", "before_relaxation": {"space_group": "Cm", "cell": {"a": 8.755, "b": 5.594, "c": 5.046, "beta": 118.8}, "sites": [["B", "2a", 0, 0, 0], ["B", "2a", 0.1852, 0, 0.6566], ["B", "2a", 0.3833, 0, 0.631], ["B", "2a", 0.6939, 0, 0.8082], ["B", "4b", 0.0248, 0.1625, 0.3239], ["B", "4b", 0.1327, 0.2569, 0.1184], ["B", "4b", 0.2509, 0.2544, 0.5141], ["B", "4b", 0.3566, 0.161, 0.3039], ["C", "2a", 0.1964, 0, 0.9943], ["C", "2a", 0.5729, 0, 0.9228], ["C", "2a", 0.8176, 0, 0.7012]]}}, "notes_on_the_results": {"notes": ["Relaxed B₄C: space group Cm, 15 atoms in the primitive cell, 7.21 Å³ per atom, 2.54 g/cm³", "Neighbours: B1 and B6 have 2 C at 1.58 to 1.76 Å and 4 B at 1.75 to 1.80 Å. B2, B3 and B7 have 1 C at 1.60 to 1.66 Å and 5 B at 1.75 to 1.83 Å. B4 has 2 C at 1.42 and 1.43 Å (179° apart). B5 has 6 B at 1.73 to 1.83 Å. B8 has 5 B (1 at 1.73, 2 at 1.79 and 2 at 1.80 Å) and 1 C at 1.76 Å. C1 has 6 B (1 at 1.66, 1 at 1.73 and 4 at 1.76 Å). C2 and C3 have 4 B at 1.42 to 1.61 Å.", "Formation energy: −0.126 eV per atom, from α-rhombohedral B (space group R-3m) and graphite (space group P6_3/mmc).", "Cohesive energy: 6.58 eV per atom, from free atoms. The elements' own are B 6.16, C 7.61.", "Magnetism: no moments survive from a start with parallel spins.", "Band gap (r²SCAN): 3.24 eV, indirect, from the zone-boundary point k = (1, 0, 0) to the zone-boundary point k = (0, 0, 0.5). The least direct gap is 3.51 eV, at the zone-boundary point k = (0, 0, 0.5). Here k is in the reciprocal axes of the conventional cell."]}, "run_times": {"this_calculation": ["The learned potential PET-MAD, first guess at the structure, which DFT may not use (15 atoms): 10 s on 4 vCPUs (AMD EPYC).", "VASP, r²SCAN single point, 2 runs (15 atoms): 48 s (48 k-points, spin-polarised, light settings) and 67 s (189 k-points) on 4 vCPUs (AMD EPYC).", "The learned potential PET-OMat, finite-difference Hessian to precondition DFT's relaxation (15 atoms): 10 s on 4 vCPUs (AMD EPYC).", "VASP, r²SCAN relaxation (15 atoms, 48 k-points, 3 steps): 86 s on 4 vCPUs (AMD EPYC).", "VASP, r²SCAN single point with band energies (15 atoms, 80 k-points, bands at 174 k-points): 3.3 min on 4 vCPUs (AMD EPYC).", "Together these used 28 vCPU-minutes."]}}